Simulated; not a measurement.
{"formula": "Ag3SiF7", "space_group": "Cm", "property": "dielectric response", "method": {"name": "r²SCAN perturbation theory, at 0 K", "program": "dft", "known_error": "In our tests against measurements, in r²SCAN, electronic permittivities under 5, in transition metals' compounds, were typically 10% off (4 crystals), and static ones under 20 were 4% off (85, mostly measured at room temperature)."}, "notes": ["The indices and the reflectance, at normal incidence, hold well below the gap and above the vibrations, and the polarisability is by Clausius and Mossotti's relation. A single permittivity is a mean over directions, and the single index and the reflectance follow from the mean electronic permittivity. The principal indices are listed lowest first, and the birefringence is their spread.", "Tensors have x along a and y in the plane of a and b, and a Born tensor is that of the atom at its site's listed position, with a row for each direction of the field. An element's sites are numbered in the structure's order.", "The listed frequencies are harmonic, at Γ and transverse, with each degenerate set given once. Stability away from Γ wasn't calculated.", "The static permittivity is for a cell that keeps its shape, so it leaves out any part from a piezoelectric strain.", "The remaining notes are on the crystal's structure and ground state.", "r²SCAN puts Cu's and Ag's filled d levels too high, so such a compound's gap is typically 1 to 2 eV too narrow, and can close."], "caution": "The crystal's structure or ground state is in some doubt; see the notes after the results.", "values": {"static_permittivity": 9.76, "electronic_permittivity": 2.83, "ionic_permittivity": 6.92, "refractive_index": 1.68, "principal_refractive_indices": [1.634, 1.688, 1.726], "birefringence": 0.092, "reflectance_below_the_gap": 0.065, "electronic_polarisability_Å3_per_formula_unit": 12.9, "static_permittivity_tensor": [[11.2, 0, -0.52], [0, 10.7, 0], [-0.52, 0, 7.42]], "electronic_permittivity_tensor": [[2.7, 0, -0.1], [0, 2.85, 0], [-0.1, 0, 2.95]], "born_charges_e": [{"site": "Ag1", "mean": 1.47, "tensor": [[1.44, 0, -0.01], [0, 1.46, 0], [0.02, 0, 1.51]]}, {"site": "Ag2", "mean": 1.31, "tensor": [[1.24, 0.24, 0.07], [0.25, 1.29, -0.25], [-0.02, -0.31, 1.39]]}, {"site": "Si", "mean": 3.72, "tensor": [[3.55, 0, -0.18], [0, 3.8, 0], [0.1, 0, 3.81]]}, {"site": "F1", "mean": -1.12, "tensor": [[-1.04, 0, 0.25], [0, -1.05, 0], [0.28, 0, -1.26]]}, {"site": "F2", "mean": -1.12, "tensor": [[-1.2, 0, 0.13], [0, -1.06, 0], [0.25, 0, -1.1]]}, {"site": "F3", "mean": -1.14, "tensor": [[-1.15, 0, 0.34], [0, -0.96, 0], [0.24, 0, -1.32]]}, {"site": "F4", "mean": -1.13, "tensor": [[-1.08, 0.02, -0.06], [0.04, -1.25, 0.33], [-0.16, 0.35, -1.05]]}, {"site": "F5", "mean": -1.09, "tensor": [[-0.96, 0.17, -0.26], [0.12, -1.14, 0.18], [-0.27, 0.22, -1.16]]}], "infrared_active_frequencies_cm-1": [42, 44, 49, 62, 70, 75, 89, 101, 120, 122, 137, 142, 201, 257, 258, 268, 294, 325, 391, 404, 408, 452, 460, 465, 476, 480, 645, 687, 718, 726], "permittivity_that_each_adds": [1.23, 0.51, 0.01, 1.46, 0.33, 0.3, 0.12, 0.2, 0.27, 0.36, 0.92, 0.2, 0.03, 0.01, 0.0, 0.07, 0.05, 0.15, 0.0, 0.01, 0.01, 0.0, 0.07, 0.05, 0.05, 0.04, 0.03, 0.15, 0.15, 0.14], "other_optical_frequencies_cm-1": [], "highest_polar_longitudinal_frequency_cm-1": 787}, "structure": {"cell": {"a": 7.152, "b": 7.198, "c": 5.945, "beta": 111.52}, "sites": [["Ag", "2a", 0, 0, 0], ["Ag", "4b", 0.0599, 0.2254, 0.4437], ["Si", "2a", 0.5027, 0, 0.9668], ["F", "2a", -0.0767, 0, 0.5881], ["F", "2a", 0.3993, 0, 0.1877], ["F", "2a", 0.6093, 0, 0.7573], ["F", "4b", 0.168, 0.3337, 0.1284], ["F", "4b", 0.3427, 0.1677, 0.8193]], "relaxed_in": "r²SCAN", "starting_structure": "a calculated one from the Alexandria database"}, "ground_state": {"method": "r²SCAN", "program": "dft", "energy_above_hull_meV_per_atom": 26, "magnetic_order": "none"}, "notes_on_the_results": {"notes": ["Of the 6.92 that the ions add to the mean permittivity, 1.46 comes from the vibration at 62 cm⁻¹ (kinetic energy 75% Ag and 22% F), 1.23 from that at 42 cm⁻¹ (85% Ag and 13% F) and 0.92 from that at 137 cm⁻¹ (61% F and 32% Ag). The polar vibrations' mean frequency, weighted by what each adds and taken over inverse squares, is 66 cm⁻¹.", "The lowest optical vibration's kinetic energy is 85% Ag and 13% F, and the highest one's 51% Si and 49% F.", "The remaining notes are on the crystal's structure and ground state.", "The crystal's relaxation moved far from the starting structure."]}, "run_times": {"this_property": ["r²SCAN DFPT Γ-point phonons, permittivity and Born charges with their ground state (11 atoms, 96 k-points, further k-points of its own for the field's response): 48 s on 16 vCPUs (AMD EPYC)."]}}